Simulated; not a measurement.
{"formula": "Y2O3", "space_group": "P-3m1", "property": "point defect", "of": {"defect": "F on O's site", "site": ["O", "2d", "1/3", "2/3", 0.6467]}, "method": {"name": "HSE06 supercell at one k-point, with the atoms held where r²SCAN left them after a search in PBEsol, and corrected for its size", "program": "VASP 6.6.1, with our DFT code for the band gap and the permittivities, and pydefect 0.10.1 for the correction", "known_error": "Twenty donors' levels were 0.13 eV from measured ones on average, but the eight deeper than 0.1 eV were 0.3 off and the worst 1.2."}, "notes": ["Charges from +1 to −1 were calculated, in a supercell of 70 atoms whose images lie 9.7 Å apart. There, at one mean-value k-point, away from Γ, VASP relaxed eleven defect structures with PBEsol, and then, with r²SCAN, the best at each charge that the defect held. A relaxation stops, often at its first step in the second functional, once it is predicted to gain under 4 meV more in the first or 8 meV in the second, and that gain is counted. One that runs out of steps may have up to 50 meV left. The size correction (after Kumagai and Oba) uses a static permittivity of 18.7 to 19.1 by axis. Of two sites it is on the one that is lowest at a charge of +1, by 0.02 eV in PBEsol. Its other charges were started only there, and on another site its levels may differ.", "Only the nearest neighbours are listed, so longer bonds may be left out.", "The remaining notes are on the crystal's structure and ground state.", "The gap in r²SCAN is typically 20 to 30% too narrow, by our tests."], "caution": "Some of these results are doubtful; see the notes after them.", "structure": {"cell": {"a": 3.656, "c": 5.847}, "sites": [["Y", "2d", "1/3", "2/3", 0.2492], ["O", "1a", 0, 0, 0], ["O", "2d", "1/3", "2/3", 0.6467]], "relaxed_in": "r²SCAN", "starting_structure": "a calculated one from the Open Quantum Materials Database"}, "values": {"host_band_gap_eV": 5.75, "stable_charges": null, "transition_levels": [{"charges": "+1/-1", "above_valence_band_eV": null, "below_conduction_band_eV": null}]}, "ground_state": {"method": "r²SCAN", "program": "our DFT code", "energy_above_hull_meV_per_atom": 55, "magnetic_order": "none"}, "notes_on_the_results": {"notes": ["VASP then ran HSE06 on two of the defect's structures and on the perfect cell, with the atoms held. Those are the states that were stable in r²SCAN or might become so, and the hybrid hasn't tested any other charge. The valence-band top is the perfect cell's highest level, moved by r²SCAN's step from its k-point to the true top, and the gap of 5.7 eV is HSE06's by our DFT code.", "As the Fermi level rises through the gap, the defect's charge seems to go from +1 to −1. (+1/−1) isn't settled: at a charge of 0, the search for a trapped electron found only one that has at most a quarter of its orbital on any one atom, and whose depth this method can't give. Whatever that state's energy, the charges +1 and −1 cross 5.31 eV above the valence-band top and 0.44 eV below the conduction-band bottom, so the donor level is at least that deep. The charge of −1 may not be stable at all, since the state at a charge of 0 may lie lower.", "Counting from the valence-band top, the study from r²SCAN's energies, in the same gap, has (+1/−1) unsettled at 5.30 eV. Not all of that study's levels are settled.", "At a charge of +1, it has 4 Y at 2.28 to 2.54 Å and 3 O at 2.66 Å, where O had 4 Y at 2.20 to 2.32 Å and 3 O at 2.72 Å. At a charge of −1, it has 4 Y at 2.27 to 2.66 Å and 4 O at 2.58 to 2.77 Å, where O had 4 Y at 2.20 to 2.32 Å and 4 O at 2.72 to 2.95 Å.", "HSE06 often makes so wide a gap too narrow, by a few tenths of an eV or, in the widest, by over 2 eV, so levels may lie further from one edge or both than is given, and one just inside the true gap may be missed.", "The remaining notes are on the crystal's structure and ground state.", "The crystal lies 55 meV per atom above another structure of this formula, a measured one (COD 1513300) in space group Ia-3."]}, "run_times": {"this_property": ["Our DFT code, r²SCAN single point (5 atoms, 196 k-points): 2 s on 4 vCPUs (AMD EPYC 9R45).", "Our DFT code, HSE06 single point with band energies (5 atoms, 100 k-points, bands at 2 k-points): 12 s on 16 vCPUs (AMD EPYC).", "Our DFT code, r²SCAN single point with band energies (5 atoms, 320 k-points, bands at 4 k-points): 6 s on 4 vCPUs (AMD EPYC).", "Our DFT code, r²SCAN DFPT Γ-point phonons, permittivity and Born charges with their ground state (5 atoms, 196 k-points, further k-points of its own for the field's response): 24 s on 4 vCPUs (Intel Xeon Platinum 8175M).", "pydefect, finite-size charge corrections, 19 runs: 2 to 4 s each on 4 vCPUs, summing to 52 s.", "Its runs, timed or not, include those on the perfect crystal, and the semilocal search for the defect's structures."]}}